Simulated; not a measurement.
{"formula": "Co3Cr4(PO4)6", "space_group": "P-1", "property": "surface energy and band edges", "of": {"face": "(0 1 0)", "termination": "O (out of CrO3), with CrO2 (out of CrO3) at 0.57 Å and P at 0.95 Å beneath it as cut"}, "method": {"name": "r²SCAN+U (U = 2.3 eV on Co and 1 eV on Cr) on a slab, with HSE06 for the band edges that are marked so", "program": "dft", "known_error": "Magnets with a gap are untested, and on ten faces of other crystals ionisation energies were on average 0.8 eV too low in r²SCAN and 0.4 eV off in HSE06, and up to 1.7 and 1.1 too low. No slab in those tests had a U."}, "notes": ["The slab was started in the crystal's magnetic order, and no other was tried at the face.", "The band edges are the crystal's own, and leave out the face's states in the gap.", "The moments are sizes, for each element's outermost atoms, however deep those lie. Each is within a sphere whose radius is about 0.4 of its atom's shortest bond, so a change in that bond at the face changes the value by that alone.", "The cut isn't flat, but goes round some atoms.", "The cut breaks 10.8 Cr–O (2.00 to 2.09 Å) and 3.6 Co–O (2.08 Å) bonds per nm², for the two new faces together.", "The slab is bare and stoichiometric. A learned potential (PET-OMat) chose its cut and starting positions, from which r²SCAN+U relaxed it, with its middle held. A reconstruction may have been missed.", "The remaining notes are on the crystal's structure and ground state.", "In our tests on oxides, the gap in r²SCAN with a U missed measured ones by 0.5 eV on average, and was about as often too wide as too narrow.", "r²SCAN+U can choose the wrong magnetic order, or give one to a crystal that really has none."], "caution": "Some of these results are doubtful; see the notes after them.", "values": {"surface_energy_J_per_m2": 1.0, "ionisation_energy_eV": 6.92, "electron_affinity_eV": 4.15, "ionisation_energy_hse06_eV": 7.55, "electron_affinity_hse06_eV": 3.57, "gap_at_face_eV": 1.92, "filled_surface_states_above_valence_top_eV": 0.34, "empty_surface_states_below_conduction_bottom_eV": 0.5, "tensile_surface_stress_averaged_over_directions_N_per_m": 1.5, "outer_atoms_move_out_from_slab_middle_A": {"O": -0.16}, "moment_within_spheres_of_topmost_atoms_μB": {"Cr": 2.31, "Co": 2.54}, "their_moment_within_spheres_in_the_crystal_μB": {"Cr": 2.36, "Co": 2.58}}, "structure": {"cell": {"a": 6.296, "b": 7.875, "c": 9.274, "alpha": 105.27, "beta": 108.17, "gamma": 101.89}, "sites": [["Co", "1a", 0, 0, 0], ["Co", "2i", 0.2982, 0.814, 0.2956], ["Cr", "2i", 0.05, 0.7155, 0.5233], ["Cr", "2i", 0.3807, 0.4586, 0.1086], ["P", "2i", 0.0953, 0.5963, 0.8337], ["P", "2i", 0.22, 0.1462, 0.7655], ["P", "2i", 0.3905, 0.2352, 0.3665], ["O", "2i", 0.0083, 0.1847, 0.6544], ["O", "2i", 0.0714, 0.548, 0.6543], ["O", "2i", 0.1212, 0.7925, 0.9171], ["O", "2i", 0.1204, 0.5351, 0.16], ["O", "2i", 0.2076, 0.9467, 0.7028], ["O", "2i", 0.2205, 0.2003, 0.9399], ["O", "2i", 0.2474, 0.2875, 0.4652], ["O", "2i", 0.2657, 0.0374, 0.2373], ["O", "2i", 0.3159, 0.5428, 0.9185], ["O", "2i", 0.3709, 0.7595, 0.5087], ["O", "2i", 0.4459, 0.3699, 0.283], ["O", "2i", 0.4517, 0.2679, 0.7693]], "relaxed_in": "r²SCAN+U (U = 2.3 eV on Co and 1 eV on Cr)", "starting_structure": "a calculated one from the Materials Project", "slab": {"atoms": 222, "thickness_A": 21.6, "surface_cell": {"a": 6.3, "b": 17.63, "gamma": 91.7}}}, "ground_state": {"method": "r²SCAN+U", "program": "dft", "energy_above_hull_meV_per_atom": 0, "magnetic_order": "antiferromagnetic"}, "notes_on_the_results": {"notes": ["In HSE06 the crystal and the slab may have their open shells in different states, so its band edges are less sure.", "In the slab's middle, the orbitals that have a U started from the crystal's own filling. Near its faces they went on from a thinner slab's, which had started from that too. The free atoms were slightly shaken. Some or all of the outer Co ions ended in another filling than the crystal's. The outer ions' other fillings weren't searched, and one may lie lower.", "Another cut of this face gives 1.0 J/m²."]}, "run_times": {"this_property": ["The learned potential PET-OMat, first guess at the structure, which DFT may not use (74 atoms): 25 s on 4 vCPUs (AMD EPYC).", "The learned potential PET-OMat, screening and relaxations of candidate slabs, 7 runs: from 7 s (at most 96 atoms) to 18 min (at most 200 atoms, 7 faces) on 16 vCPUs (AMD EPYC), summing to 39 min.", "r²SCAN+U relaxation in a fixed cell, 8 runs (spin-polarised): from 3.1 min (74 atoms, 24 k-points, 6 steps) to 31 min (148 atoms, 6 k-points, cell with vacuum, 8 steps) on 16 vCPUs (AMD EPYC), summing to 88 min.", "r²SCAN+U single point, 16 runs (spin-polarised): from 58 s (74 atoms, 24 k-points) to 22 min (222 atoms, 8 k-points, cell with vacuum) on 16 vCPUs (AMD EPYC), summing to 87 min.", "r²SCAN+U single point, 3 runs (spin-polarised, cell with vacuum): from 15 min (148 atoms, 12 k-points) to 79 min (222 atoms, 36 k-points) on 32 vCPUs (AMD EPYC), summing to 2.4 h.", "r²SCAN+U single point with band energies, 4 runs (spin-polarised): from 32 s (74 atoms, 12 k-points, bands at 1 k-point) to 26 min (222 atoms, 8 k-points, bands at 17 k-points, cell with vacuum) on 16 vCPUs (AMD EPYC), summing to 76 min.", "HSE06 single point with band energies (74 atoms, 6 k-points, bands at 3 k-points, spin-polarised): 1.7 min on 32 vCPUs (AMD EPYC).", "HSE06 single point, with its SCF unconverged, 3 runs (148 atoms, 2 k-points, spin-polarised, cell with vacuum): 45 to 64 min each on 32 vCPUs (Intel Xeon), summing to 2.8 h.", "HSE06 single point, 3 runs (148 atoms, 2 k-points, spin-polarised, cell with vacuum): 3.6 to 4.5 h each on 32 vCPUs (AMD EPYC), summing to 12 h.", "Together these used 644 vCPU-hours.", "These runs were for 5 cuts of its faces together."]}}